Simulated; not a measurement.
{"formula": "Cs2W3O9(TeO3)", "space_group": "P6_3", "property": "relaxed structure and ground state", "method": {"name": "PBE+D3", "program": "dft", "in_general": "The crystal is relaxed with density functional theory in a plane-wave PAW code, using PBE+D3, with spin. That is PBE, a GGA functional, with the D3(BJ) correction for dispersion forces. DFT starts from a learned potential's guess (PET-MAD or PET-OMat) where that lies near the starting structure, and from the starting structure too where the guess goes far. A few collinear magnetic orders are tried wherever a moment survives, and the relaxation keeps the starting symmetry unless such an order lowers it. All this is at 0 K, for perfectly ordered crystals, without zero-point energy, spin–orbit coupling or a Hubbard U."}, "structure": {"cell": {"a": 7.382, "c": 12.507}, "sites": [["Cs", "2b", "1/3", "2/3", 0], ["Cs", "2b", "1/3", "2/3", 0.3616], ["W", "6c", 0.1468, 0.3378, 0.6671], ["Te", "2a", 0, 0, 0.43], ["O", "6c", 0.0899, 0.5482, 0.6315], ["O", "6c", 0.1218, 0.2479, 0.1756], ["O", "6c", 0.1271, 0.8638, 0.5022], ["O", "6c", 0.1929, 0.3837, 0.8052]], "relaxed_in": "PBE+D3", "starting_structure": "a measured one from the Crystallography Open Database", "before_relaxation": {"space_group": "P6_3", "cell": {"a": 7.328, "c": 12.408}, "sites": [["Cs", "2b", "1/3", "2/3", 0], ["Cs", "2b", "1/3", "2/3", 0.3569], ["W", "6c", 0.1459, 0.3387, 0.6635], ["Te", "2a", 0, 0, 0.4269], ["O", "6c", 0.0883, 0.5483, 0.6253], ["O", "6c", 0.1226, 0.2493, 0.1731], ["O", "6c", 0.1284, 0.8664, 0.4988], ["O", "6c", 0.1942, 0.39, 0.8012]]}}, "values": {"volume_Å3_per_atom": 16.4, "density_g_per_cm3": 6.4, "formation_energy_eV_per_atom": -2.045, "band_gap_eV": 2.85, "least_direct_gap_eV": 2.87, "magnetic_order": "none"}, "measured": ["Measured at an unlisted temperature: a = 7.328 Å and c = 12.408 Å (Zhao et al., Crystal Growth & Design, 2015; COD 4513481). The relaxed volume is 2.3% larger. In the measured cell, the relaxed fractional coordinates put every atom within 0.05 Å of its measured place."], "notes_on_the_results": {"notes": ["Relaxed Cs₂W₃O₉(TeO₃): space group P6_3, 36 atoms in the primitive cell, 16.40 Å³ per atom, 6.40 g/cm³", "Neighbours: Cs1 has 15 O at 3.03 to 3.75 Å. Cs2 has 15 O (3 at 3.12 and 12 at 3.55 to 3.78 Å) [3 more O at 3.95 Å]. W has 6 O at 1.76 to 2.13 Å [WO₆ octahedron, uneven bonds, angles 80 to 100°]. Te has 3 O at 1.91 Å [TeO₃ trigonal pyramid]. O1 has 2 W at 1.85 and 2.04 Å (140° apart) and 1 Cs at 3.17 Å. O2 has 2 W at 1.84 and 2.04 Å (150° apart) and 2 Cs at 3.46 and 3.55 Å. O3 has 1 Te at 1.91 Å, 1 W at 2.13 Å (Te–O–W 131°) and 3 Cs (1 at 3.12, 1 at 3.68 and 1 at 3.75 Å). O4 has 1 W at 1.76 Å and 3 Cs (1 at 3.03, 1 at 3.76 and 1 at 3.78 Å). The shortest W–W distance is 3.65 Å.", "Formation energy: −2.045 eV per atom, from bcc Cs (space group Im-3m), bcc W (space group Im-3m), trigonal Te (space group P3_121) and O₂ molecules.", "Magnetism: no moments survive from a start with parallel spins.", "Band gap (PBE+D3): 2.85 eV, indirect, from K to Γ. The least direct gap is 2.87 eV, at Γ."]}, "run_times": {"this_calculation": ["The learned potential PET-MAD, first guess at the structure, which DFT may not use (36 atoms): 14 s on 4 vCPUs (Intel Xeon).", "PBE+D3 single point, 2 runs (36 atoms): 66 s (75 k-points) and 92 s (18 k-points, spin-polarised) on 4 vCPUs (Intel Xeon).", "PBE+D3 relaxation (36 atoms, 18 k-points, 9 steps): 15 s on 16 vCPUs (AMD EPYC).", "PBE+D3 single point with band energies (36 atoms, 18 k-points, bands at 25 k-points): 15 s on 16 vCPUs (AMD EPYC).", "PBE+D3 single point with band energies (36 atoms, 18 k-points, bands at 8 k-points): 49 s on 4 vCPUs (Intel Xeon).", "s-dftd3, D3 dispersion energies at several volumes (36 atoms): 1 s on 4 vCPUs (Intel Xeon).", "Together these used 23 vCPU-minutes."]}}